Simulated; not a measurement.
{"subject": "Diffusion of one Rh adatom on Hf(0001)", "series": ["Adatoms on Hf(0001), in which the adatom changes", "Rh adatoms on metals' close-packed faces, in which the substrate's metal changes"], "substrate": "The cell has Hf₆₄ and one adatom, in 12.64 × 12.64 Å at 60°, and is 22.8 Å high. It was cut from the hcp crystal (a = 3.160 Å in PBEsol, and r²SCAN+rVV10's c/a of 1.577), with close-packed rows along x, and its lowest 32 atoms are held. The clean slab was relaxed in each semilocal method, also from one random shake, which found nothing lower by over 0.02 eV. No other reconstruction was tried, whatever the real face does.", "method": {"PBEsol": "Plane-wave PAW in the DFT code, with a cutoff of 420 eV (the middle of a smooth one), 3 × 3 k-points centred on Γ, Gaussian smearing of 0.15 eV extrapolated to zero, and a dipole correction. Sites and saddles were run without spin, unless a test of each found a lower magnetic state. Each site and saddle is converged to 0.03 eV/Å on DFT's own forces, and each saddle's DFT curvature along its path is negative or nearly zero, unless a doubt says otherwise. Forces had an SCF tolerance of 1e-6 eV an atom, which is looser than the default. Each energy had the default, and the program's search for lower electronic states. In a magnetic slab that search keeps the order of the slab's moments.", "r²SCAN+rVV10": "Converged in the same way at its own lattice constant (+0.8%), with a cutoff of 450 eV. Its points began at PBEsol's, and it had no search of its own for other sites or paths.", "RPBE": "Converged in the same way at its own lattice constant (+2.3%), with a cutoff of 420 eV. Its points began at PBEsol's, and it had no search of its own for other sites or paths.", "search": "The learned potential PET-MAD-S v1.6.0, corrected to this case's 14 PBEsol points, proposed the structures. From 6 unlike places it found 2 sites and traced 2 paths between sites, and 1 exchange with one surface atom, of which DFT followed the lowest if it came within about 0.6 eV of the hops. Every energy here is DFT's, but which sites a saddle joins, and the stability of each point in other directions, rest on that corrected potential. An exchange that DFT didn't follow can still end far below the adatom's lowest site.", "left_out": "The energies have no zero-point or thermal part, and no spin–orbit coupling. The cell is neutral, and the surface has no defects but those named."}, "known_errors": ["Against 87 measured barriers on flat faces, mostly of metals, r²SCAN+rVV10's median error is 26% (0.08 eV), more often too high than too low, which misses our mark of 20%. Between cases that share an adatom or a substrate and differ by over 0.1 eV, it has the right order in 169 of 186 pairs, with a mean error of 47% of the mean difference. The measurements have errors too, and those of different laboratories sometimes differ severalfold. On the 67 that all three have, the median errors are 25% in r²SCAN+rVV10, 26% in PBEsol and 19% in RPBE.", "Against 26 measured adsorption energies of metal atoms, nearly all on metals, r²SCAN+rVV10's median error is 26% (0.53 eV; always guessing the measured median gives 15%), and it binds too strongly in 21. That misses our mark of 10%.", "A harder search from other starts, begun on another potential, was made for 24 random cases of this sort. It changed none of 31 barriers by over 0.03 eV, and 2 more had a value in only one of the searches. Rearranged structures are only met by chance, and it met one over 0.1 eV below the usual search's lowest in 1 of those cases. In one its lowest site was 1.6 eV (20%) higher.", "In 15 random cases on flat metals, two more layers with a finer k-mesh and more vacuum changed barriers by a mean of 0.01 eV (2% of their mean size) and at most 0.03 eV, and adsorption energies by a mean of 0.04 eV (1% or less of their mean size) and at most 0.14 eV. In 1 case the larger cell gave no barrier. In one more the two cells' lowest sites were unlike structures, 2.8 eV apart.", "In 11 random cases on flat metals, a wider cell changed barriers by a mean of 0.01 eV (3% of their mean size) and at most 0.07 eV, and adsorption energies by a mean of 0.04 eV (1% of their mean size) and at most 0.11 eV. In one more the two cells' lowest sites were unlike structures, 1.1 eV apart."], "meanings": "An adsorption energy is from the clean slab and the free atom, and is negative where the atom binds. A barrier for hopping is the highest saddle on the lowest route that was found from the adatom's lowest site to a copy of it, less that site's energy. A structure counts as rearranged, and not as a site, if an atom of the slab has left its place, or if the adatom lies over 2 Å below where it would touch the slab from above (by covalent radii).", "doubts": ["Some of these results are doubtful; see the notes after them."], "energies_eV": {"barrier for hopping, in the easiest direction": {"PBEsol": 0.37, "r²SCAN+rVV10": 0.304, "RPBE": 0.328}, "adsorption energy": {"PBEsol": -7.661, "r²SCAN+rVV10": -6.766, "RPBE": -6.306}}, "agreement_between_methods": ["The barrier for hopping spans 0.066 eV among these 3 methods, or 20% of their mean size.", "The adsorption energy spans 1.355 eV among these 3 methods, or 20% of their mean size.", "They agree on the sign of each energy that more than one of them gives."], "rates_per_second": {"about": "At 25, 100, 250 and 400 °C, for crossing one copy of that saddle from the site that its barrier counts from, by transition-state theory with no tunnelling or recrossing. Every method takes PBEsol's prefactors, which treat the adatom alone, on a held slab, as a quantum harmonic oscillator. The prefactors haven't been checked against measurements, and an error of 0.1 eV in a barrier changes a rate 49-fold at 25 °C and 5.6-fold at 400 °C.", "hopping, in the easiest direction": {"prefactor": "3.1e12, 3.1e12, 3.1e12, 3.1e12 (from vibrations of 3.0, 3.0 and 6.1 THz at the site, and 3.0 and 5.8 THz across the saddle)", "PBEsol": "1.7e6, 3.1e7, 8.4e8, 5.2e9", "r²SCAN+rVV10": "2.3e7, 2.4e8, 3.6e9, 1.6e10", "RPBE": "8.9e6, 1.1e8, 2.1e9, 1.1e10", "fastest_over_slowest": "13, 7.8, 4.3, 3.1"}}, "routes_in_PBEsol": {"barrier for hopping, in the easiest direction": "Routes of this height span the whole plane. On the corrected potential one of them has 2 moves, of 1.8 and 1.8 Å, and advances by (-1.6, 2.7) Å."}, "sites_and_saddles_in_PBEsol": {"lowest site": {"place": "an fcc hollow (above no atom of the second layer)", "nearest_neighbours_A": "3 Hf at 2.51", "height_over_the_clean_slab's_outermost_atom_A": 1.75, "most_displaced_atom_of_the_slab": "Hf, by 0.04 Å", "adatom's_Hirshfeld_moment_muB": 0.0, "change_in_the_work_function_eV": -0.03, "atoms_around_the_adatom_A": "Rh 0.00 0.00 0.00; Hf -1.56 0.90 -1.74; Hf 1.56 0.90 -1.74; Hf 0.00 -1.81 -1.74; Hf 3.14 -1.81 -1.72; Hf 0.00 3.63 -1.72; Hf -3.14 -1.81 -1.72"}, "saddle of the hop": {"energy_over_the_lowest_site_eV": 0.37, "place": "0.3 Å from an hcp hollow (above an atom of the second layer)", "nearest_neighbours_A": "2 Hf at 2.49, 1 Hf at 2.62", "height_over_the_clean_slab's_outermost_atom_A": 1.78, "most_displaced_atom_of_the_slab": "Hf, by 0.13 Å", "adatom's_Hirshfeld_moment_muB": 0.0, "change_in_the_work_function_eV": -0.02, "adatom's_rough_share_of_the_motion_along_the_path": 0.73, "atoms_around_the_adatom_A": "Rh 0.00 0.00 0.00; Hf -1.34 -1.07 -1.80; Hf 0.26 1.70 -1.80; Hf 1.75 -1.01 -1.67; Hf -2.91 1.68 -1.70; Hf 0.25 -0.14 -4.19; Hf 0.24 -3.83 -1.75; Hf 3.44 1.71 -1.75"}, "other site 1": {"energy_over_the_lowest_site_eV": 0.367, "place": "an hcp hollow (above an atom of the second layer)", "nearest_neighbours_A": "1 Hf at 2.52, 2 Hf at 2.53", "height_over_the_clean_slab's_outermost_atom_A": 1.79, "most_displaced_atom_of_the_slab": "Hf, by 0.07 Å", "adatom's_Hirshfeld_moment_muB": 0.0, "change_in_the_work_function_eV": -0.02, "atoms_around_the_adatom_A": "Rh 0.00 0.00 0.00; Hf -1.56 -0.91 -1.77; Hf 0.01 1.80 -1.77; Hf 1.57 -0.90 -1.76; Hf -3.18 1.84 -1.74; Hf 0.01 -3.68 -1.75; Hf 3.19 1.84 -1.75"}}, "clean_surface": {"work_function_eV": {"PBEsol": 4.44, "r²SCAN+rVV10": 4.34, "RPBE": 4.19}, "top_layer's_d_band_centre_from_the_Fermi_level_eV": {"PBEsol": {"Hf": 1.63}}, "largest_Hirshfeld_moment_of_an_atom_muB": {"PBEsol": 0.0, "r²SCAN+rVV10": 0.88, "RPBE": 0.59}}, "free_atom": {"moment_muB": {"PBEsol": 3.0, "r²SCAN+rVV10": 3.0, "RPBE": 3.0}}, "notes_on_the_results": {"doubts": ["The clean slab is magnetic in r²SCAN+rVV10 (up to 0.88 μB on an atom) and RPBE (up to 0.59 μB on an atom), but not in PBEsol. That magnetism may be an error of the functional, which its values then carry."]}, "run_times": ["r²SCAN+rVV10 relaxation of a bulk metal in the DFT code (2 atoms): 16 s on 8 vCPUs (AMD EPYC).", "r²SCAN+rVV10 relaxation of a clean slab (64 atoms): 4,021 s on 16 vCPUs (AMD EPYC).", "PBEsol relaxation of a bulk metal in the DFT code (2 atoms): 10 s on 8 vCPUs (AMD EPYC).", "PBEsol relaxation of a clean slab, 2 runs (64 atoms): 178 to 655 s each on 16 vCPUs (AMD EPYC).", "search for sites and paths on the learned potential PET-MAD-S v1.6.0 (65 atoms): 258 s on 8 vCPUs (Intel Xeon).", "PBEsol single points that steer the search in the DFT code, 3 runs (65 atoms): 14 to 19 s each on one H100.", "search for sites and paths on the learned potential PET-MAD-S v1.6.0, corrected to the DFT points so far, 2 runs (65 atoms): 111 to 166 s each on 8 vCPUs (AMD EPYC, Intel Xeon).", "PBEsol points that settle a minimum, and its search for lower states, in the DFT code, 2 runs (65 atoms): 51 to 59 s each on one H100.", "PBEsol points that settle a saddle, and its search for lower states, in the DFT code (65 atoms): 56 s on one H100.", "PBEsol single point of a clean slab, with the search for lower states, in the DFT code (64 atoms): 679 s on 16 vCPUs (AMD EPYC).", "PBEsol states of a free atom in the DFT code (1 atoms): 15 s on 8 vCPUs (AMD EPYC).", "PBEsol single points for the adatom's vibrations in the DFT code, 2 runs (65 atoms): 24 s each on one H100.", "r²SCAN+rVV10 single point of a clean slab, with the search for lower states, in the DFT code (64 atoms): 1,339 s on 16 vCPUs (AMD EPYC).", "r²SCAN+rVV10 states of a free atom in the DFT code (1 atoms): 35 s on 8 vCPUs (AMD EPYC).", "r²SCAN+rVV10 points that settle a minimum, and its search for lower states, in the DFT code (65 atoms): 182 s on one H100.", "r²SCAN+rVV10 points that settle a saddle, and its search for lower states, in the DFT code (65 atoms): 122 s on one H100.", "RPBE relaxation of a bulk metal in the DFT code (2 atoms): 22 s on 8 vCPUs (AMD EPYC).", "RPBE relaxation of a clean slab, 2 runs (64 atoms): 407 to 859 s each on 16 vCPUs (AMD EPYC).", "RPBE single point of a clean slab, with the search for lower states, in the DFT code (64 atoms): 857 s on 16 vCPUs (AMD EPYC).", "RPBE states of a free atom in the DFT code (1 atoms): 13 s on 8 vCPUs (AMD EPYC).", "RPBE points that settle a minimum, and its search for lower states, in the DFT code (65 atoms): 75 s on one H100.", "RPBE points that settle a saddle, and its search for lower states, in the DFT code (65 atoms): 79 s on one H100."]}